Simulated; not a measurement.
{"formula": "AgMnO3", "space_group": "P4/mbm", "property": "altermagnetism and spin splitting", "method": {"name": "r²SCAN+U (U = 1.7 eV on Mn)", "program": "dft", "known_error": "Its classing of a given order agreed with a second analysis for all 137 antiferromagnets in our tests, so it is as sure as the calculated order and structure."}, "notes": ["In the calculated order, spins are opposed in all of the Mn–Mn pairs at 3.61 Å and in none at 3.77 Å. The real crystal's pattern can be another.", "The remaining notes are on the crystal's structure and ground state.", "r²SCAN+U can choose the wrong magnetic order, or give one to a crystal that really has none."], "caution": "The crystal's structure or ground state is in some doubt; see the notes after the results.", "values": {"is_altermagnet": false, "largest_spin_moment_within_a_sphere_μB": 2.63, "best_other_order_less_best_altermagnet_meV_per_magnetic_atom": -212}, "structure": {"cell": {"a": 5.333, "c": 3.614}, "sites": [["Ag", "2c", 0, 0.5, 0.5], ["Mn", "2a", 0, 0, 0], ["O", "2b", 0, 0, 0.5], ["O", "4g", 0.169, 0.669, 0]], "relaxed_in": "r²SCAN+U (U = 1.7 eV on Mn)", "starting_structure": "a calculated one from the Open Quantum Materials Database"}, "ground_state": {"method": "r²SCAN+U", "program": "dft", "energy_above_hull_meV_per_atom": 142, "magnetic_order": "antiferromagnetic"}, "notes_on_the_results": {"notes": ["It isn't an altermagnet, since a translation takes one spin's atoms to the other's, which makes the two spins' bands the same at every k-point. Of the orders that were searched, the best altermagnet lies 212 meV per Mn higher. That compares the best order of each sort on the structure and k-points of the search's rougher runs, and so leaves out what each gains by relaxing.", "The remaining notes are on the crystal's structure and ground state.", "The crystal's relaxation began in space group Pnma with 20 atoms in the primitive cell, and ended within 0.03 Å of the higher symmetry of space group P4/mbm.", "Another structure of this formula, one from the Materials Project in space group R-3, lies 84 meV per atom below the crystal.", "The crystal comes out as a metal with its U, which suits insulators: a U favours moments, and an order of charges or orbitals that would open a gap can be missed."]}}